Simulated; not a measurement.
{"step": "CH3C(O)CHO* → CH3C(O)CO* + H*", "face": "Cu(111)", "about": "Part of a network of reactions for the thermal atomic layer deposition of Cu on itself. The slab was cut from the crystal at rev-vdW-DF2's lattice (a = 3.608 Å), and is 6.2 Å thick, with its lowest 50% of atoms held. In rev-vdW-DF2's tests of this slab with Cl, CO and an adatom, a finer k-mesh than the energies' moved an energy of adsorption by up to 0.02 eV (1.4%), a wider cell (where the site was the same) by 0.03 eV (2.2%), and more held layers by 0.04 eV (3.0%), where the percentages are of those energies' mean size.", "method": "Plane-wave PAW DFT in our DFT code. rev-vdW-DF2 made the structures and vibrations, from starts that learned potentials proposed, and r²SCAN+rVV10, optB88-vdW and RPBE are single points on those structures. optB88-vdW is close kin to rev-vdW-DF2, so their agreement shows little, and RPBE has no dispersion, so it binds large fragments too weakly. A star marks what is adsorbed. Each fragment is alone in its cell on a clean face, where a film that grows is crowded and rough. Energies are electronic, with no zero-point energy unless they say so. The slab is Cu64, with its lowest 32 atoms held, in a cell of 0.90 nm² by 25 Å, with a dipole correction. Its k-mesh is 2×2 shifted for structures and 4×4 shifted for energies, which are extrapolated from a Gaussian smearing of 0.2 eV. Each energy had a search for lower electronic states. rev-vdW-DF2's also tested for a magnet, and the other methods have spin only where it found one. Wavenumbers are with the slab held still, so by the reduced mass the stretch of a bond to one of its atoms is too low, by up to about half where that atom is much the lighter. Reactants and products are each at their lowest found, and apart, from runs that aren't among those timed here. Free molecules and solids were relaxed in rev-vdW-DF2 too, in cells and meshes of their own, and each method has one cutoff for them and the slab. Atoms count as bonded within 1.22 times the sum of their covalent radii plus 0.1 Å, and hollows of different stacking aren't told apart.", "search": "The learned potential PET-MAD began 18 scans and 40 guesses with the bonds half made, and refined the lowest, which it also tried at 24 other places. Another learned potential climbed from 32 copies of the lowest tops. DFT tried 4 of the lowest paths, and a lower one may exist. Moves between sites and conformers are taken to be faster than the step. One calculator jumped between all these structures, which is the likely cause of any warning on its trajectory's energy.", "known_errors": ["Against 15 barriers of small molecules on Ru, Rh, Ir and NiAl, derived from measurements (three are those of functionals that match molecular beams, one of them RPBE), the mean absolute error was 0.41 eV (46% of the mean size) in rev-vdW-DF2, 0.50 (55%) in r²SCAN+rVV10, 0.35 (39%) in optB88-vdW and 0.16 (18%) in RPBE. On average rev-vdW-DF2 put the 7 from the gas 0.56 eV (77%) too low, the 5 splittings on the surface 0.29 eV (31%) too low and the 3 recombinations 0.28 eV (22%) too high. In rev-vdW-DF2, 29 differences between them of over 0.2 eV (0.87 on average) were 58% off, and 86% had the right sign. So rev-vdW-DF2 missed our pass mark (0.2 eV and 25%, with differences under 50% off and 85% right in sign). RPBE met it. Trends between faces are barely tested. No measured case had a halogen, a precursor or a large ligand, or was on Mo or a silicide.", "A random 162 steps were searched again on PET-MAD alone, about three times as hard and from another seed. In rev-vdW-DF2 its top was over 0.1 eV lower (about 14% of a typical barrier) in 24, and that much higher in 11. Only 10 of the lower ones were converged saddles that lead to the products, and those were at most 0.5 eV lower.", "As a test of the program alone, VASP made r²SCAN+rVV10 single points on the same structures for 1099 steps of smaller fragments without spin. Its barriers differed from our DFT code's by a mean 0.004 eV (0.6% of their mean size), and by at most 0.03."], "outcome": "The top is a saddle that was converged on DFT's forces, with a negative curvature along its mode. DFT relaxations from its two sides gave the structures before and after it. Those could stop at 0.05 eV/Å, so either may be a shelf and no true minimum.", "top_above_the_reactants_eV": {"rev-vdW-DF2": 1.04, "r²SCAN+rVV10": 1.13, "optB88-vdW": 1.12, "RPBE": 0.93, "range": "0.20 eV, 19% of their mean size (0.09 eV without RPBE)"}, "top_above_the_free_molecule_eV": {"rev-vdW-DF2": -0.09, "r²SCAN+rVV10": -0.54, "optB88-vdW": -0.05, "RPBE": 1.11, "range": "1.65 eV, 369% of their mean size (0.49 eV without RPBE)", "signs": "differ, but only by RPBE's"}, "reaction_energy_eV": {"rev-vdW-DF2": 0.52, "r²SCAN+rVV10": 0.57, "optB88-vdW": 0.59, "RPBE": 0.35, "range": "0.24 eV, 47% of their mean size (0.07 eV without RPBE)", "signs": "agree"}, "rates": {"about": "By transition-state theory, at kT/h over the highest in free energy of the top and the two sides, with no tunnelling, diffusion or count of equivalent paths. Where two fragments meet, a constant is per site, and is to be multiplied by both coverages. The adsorbate's atoms vibrate harmonically on a rigid slab, with imaginary modes and those under 50 cm⁻¹ raised to that, which understates the entropy of what is loosely bound.", "°C": [200, 300, 400], "forward": {"rev-vdW-DF2_zero_point_change_to_the_top_eV": -0.18, "rev-vdW-DF2_prefactor_over_the_top_at_300_°C_per_s": "4.9e+13", "log10_rate_constant_per_s": {"rev-vdW-DF2": [4.4, 6.1, 7.3], "r²SCAN+rVV10": [3.4, 5.3, 6.6], "optB88-vdW": [3.5, 5.4, 6.7], "RPBE": [5.6, 7.1, 8.1], "range": [2.2, 1.8, 1.5], "range_without_RPBE": [1.0, 0.8, 0.7]}}, "backward": {"rev-vdW-DF2_zero_point_change_to_the_top_eV": -0.02, "rev-vdW-DF2_prefactor_over_the_top_at_300_°C_per_s": "1.5e+13", "log10_rate_constant_per_s": {"rev-vdW-DF2": [7.8, 8.8, 9.5], "r²SCAN+rVV10": [7.4, 8.4, 9.2], "optB88-vdW": [7.6, 8.6, 9.4], "RPBE": [7.1, 8.2, 9.0], "range": [0.7, 0.6, 0.5], "range_without_RPBE": [0.4, 0.4, 0.3]}}, "from_the_gas": {"about": "Of an ideal gas that is trapped at every collision, and then either leaves or takes this step, on 15 sites a nm².", "collisions_per_site_and_s_at_10_Pa": [9500.0, 8600.0, 8000.0], "log10_chance_per_collision": {"rev-vdW-DF2": [-2.9, -3.1, -3.2], "r²SCAN+rVV10": [0.0, -0.1, -0.2], "optB88-vdW": [-3.3, -3.5, -3.5], "RPBE": [-15.6, -13.6, -12.2], "range": [15.6, 13.5, 12.0], "range_without_RPBE": [3.3, 3.4, 3.3]}}}, "in_rev-vdW-DF2": {"apart": {"CH3C(O)CHO*": "O to 1 Cu; C to 1 Cu; O to 2 Cu", "CH3C(O)CO*": "O to 1 Cu (×2); C to 2 Cu", "H*": "H to 3 Cu"}, "along_the_path": {"before": {"eV_against_the_top_on_the_structures_mesh": -0.67, "parting_C7–H8_Å": 1.14, "bonded": "C to 1 Cu; O to 1 Cu (×2); C to 2 Cu"}, "top": {"eV_against_the_top_on_the_structures_mesh": 0.0, "parting_C7–H8_Å": 1.81, "bonded": "O to 1 Cu (×2); C to 2 Cu; H to 1 Cu"}, "after": {"eV_against_the_top_on_the_structures_mesh": -0.49, "parting_C7–H8_Å": 2.95, "bonded": "O to 1 Cu (×2); C to 2 Cu; H to 3 Cu"}}, "at_the_top": {"bonds_to_the_slab_Å": {"O6–Cu(s)": [2.04], "C7–Cu(s)": [2.04, 2.13], "H8–Cu(s)": [1.55], "O9–Cu(s)": [2.05]}, "own_bonds_Å": {"C1–H2": 1.1, "C1–H3": 1.1, "C1–H4": 1.1, "C1–C5": 1.5, "C5–O6": 1.26, "C5–C7": 1.48, "C7–O9": 1.28}, "bader_charge_e": -0.81, "bader_charges_e": {"C1": 0.01, "H2": 0.04, "H3": 0.04, "H4": 0.05, "C5": 0.82, "O6": -1.11, "C7": 0.5, "H8": -0.11, "O9": -1.07}, "work_function_eV": {"clean": 5.02, "with_it": 4.57}, "d_band_centre_of_the_bonded_atoms_when_clean_eV": -2.44, "largest_move_of_a_slab_atom_Å": 0.14, "wavenumbers_cm-1": "736i 39i 44 95 116 134 189 225 324 364 506 534 543 585 814 968 972 1152 1307 1332 1413 1420 1465 1633 2948 3008 3057", "structure_Å": "C1 0.00 0.00 3.83; H2 -0.68 0.36 4.61; H3 0.94 0.56 3.94; H4 0.17 -1.08 3.96; C5 -0.61 0.29 2.49; O6 -0.75 1.49 2.11; C7 -1.00 -0.83 1.62; H8 -2.71 -0.26 1.44; O9 -0.96 -2.06 1.99; Cu(s) -0.92 1.76 0.09; Cu(s) -2.20 -0.51 0.00; Cu(s) 0.35 -0.53 -0.01; Cu(s) -0.92 -2.86 0.09"}}, "notes": ["In RPBE the reactant lies above the free molecule at this structure, so that method's rates here mean little.", "No barrier was sought between the gas and its adsorbed state."], "run_times": ["a search for a fragment's poses with the learned potential PET-MAD (73 atoms): 458 s on 16 vCPUs (AMD EPYC).", "a search for a step's saddles with the learned potential PET-MAD (73 atoms): 943 s on 16 vCPUs (AMD EPYC).", "rev-vdW-DF2 search for a saddle and its ends in our DFT code, with the learned potential PET-MAD choosing the steps, 2 runs (73 atoms): 523 to 4,555 s each on 16 vCPUs (Intel Xeon).", "rev-vdW-DF2 relaxation of a slab in our DFT code (64 atoms): 33 s on 16 vCPUs (AMD EPYC).", "rev-vdW-DF2 single point on a slab in our DFT code, with a search for lower electronic states, 3 runs (64 to 73 atoms): 22 to 475 s each on 16 vCPUs (AMD EPYC).", "r²SCAN+rVV10 single point on a slab in our DFT code, with a search for lower electronic states, 2 runs (64 to 73 atoms): 210 to 325 s each on 16 vCPUs (AMD EPYC, Intel Xeon).", "optB88-vdW single point on a slab in our DFT code, with a search for lower electronic states, 2 runs (64 to 73 atoms): 73 to 111 s each on 16 vCPUs (Intel Xeon).", "RPBE single point on a slab in our DFT code, with a search for lower electronic states, 2 runs (64 to 73 atoms): 50 to 66 s each on 16 vCPUs (AMD EPYC, Intel Xeon).", "searches for saddles and their ends with a learned potential, and not DFT (73 atoms): 18 s on one shared H100.", "rev-vdW-DF2 force constants of an adsorbate by finite differences in our DFT code, 2 runs (73 atoms): 270 to 559 s each on 16 vCPUs (AMD EPYC)."]}